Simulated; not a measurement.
{"formula": "Nb0.75Tb0.25B2", "space_group": "P6/mmm", "property": "random alloy", "of": {"alloy": "Nb1-xTbxB2", "x": 0.25}, "method": {"name": "r²SCAN on a special quasirandom cell of 60 atoms, at 0 K and without the entropy of mixing", "program": "Our DFT code, and icet 4.0 for the arrangement", "known_error": "We have no test on such alloys, and in our tests on eight alloys of two metals, the mixing energy missed the measured or fitted one by 17 meV per atom on average, and by 48 in Cu–Au."}, "notes": ["Holding 4f in the core leaves false steps in volume: in our tests on insulators it was about 2% too large with Pr or Nd and 1 to 2% too small with Dy to Tm, against about 0.5% too large with La, Y or Lu. So the end members' difference in size, and the mixing energy that comes from it, can be far off where that difference is small.", "The distances are means over each shared site's 12 nearest atoms.", "Tb is calculated as trivalent, with its 4f electrons held in the core, so their moment and levels are left out. Its PAW file is pslibrary's, regenerated with an added f projector that was set by agreement with VASP.", "Holding 4f in the core leaves false steps in formation energy from one lanthanide to the next. Gd's and Lu's, with 4f in the valence, are 0.15 and 0.2 too weak on that scale. The steps are smaller in alloys. A frozen 4f shell overstates the lanthanides' contraction."], "structure": {"cell": {"a": 3.134, "c": 3.473}, "sites": [[{"Nb": 0.75, "Tb": 0.25}, "1a", 0, 0, 0], ["B", "2d", "1/3", "2/3", 0.5]], "relaxed_in": "r²SCAN", "starting_structure": "one between the relaxed NbB2 and TbB2, both begun in the structure of NbB2, which is a calculated one from the Materials Project"}, "values": {"mixing_energy_meV_per_atom": -16.2, "interaction_parameter_eV_per_shared_site": -0.26, "formation_energy_eV_per_atom": -0.735, "density_g_per_cm3": 7.37, "volume_Å3_per_atom": 9.85, "volume_above_vegards_law_percent": -1.0, "mean_nearest_neighbour_distances_Å": {"Nb–B": 2.5, "Tb–B": 2.54}}, "ground_state": {"method": "r²SCAN", "program": "our DFT code", "energy_above_hull_meV_per_atom": 35}, "notes_on_the_results": {"notes": ["Among measured and predicted phases the hull is of Nb3B4 (Immm) and TbB4 (P4/mbm), and lies 51 meV per atom below the end members in this structure, from which the mixing energy is taken.", "The mixing energy takes the end members on the cell's own k-points, and would be −16.3 meV per atom with them on their usual meshes. In our tests on small cells of metals, the k-points left errors of up to 4 meV per atom in the mixing energy.", "Neither end member was found to have moments outside the 4f shells of Tb, which are held in the core, and the cell was calculated without spin.", "The structure is the supercell's average, in NbB2's symmetry, and the atoms lie up to 0.11 Å from its sites. A learned potential took the relaxation's first steps, and DFT finished it.", "The formation energy is relative to bcc Nb, hcp Tb (taken without spin, though weak 5d moments would lower that metal by about 20 meV per atom in r²SCAN with 4f frozen) and α-rhombohedral B."]}, "run_times": {"this_property": ["Our DFT code, r²SCAN single point, 5 runs (3 atoms): from 2 s (11×11×11 k-mesh, light settings) to 19 s (3,600 k-points) on 4 vCPUs (AMD EPYC), summing to 31 s.", "Our DFT code, r²SCAN relaxation, 2 runs (3 atoms, 6 steps): 4 s (1,584 k-points) and 8 s (8,820 k-points) on 4 vCPUs (AMD EPYC).", "Our DFT code, r²SCAN single point with band energies (3 atoms, 2,028 k-points, bands at 540 k-points): 6 s on 4 vCPUs (AMD EPYC).", "The learned potential PET-OMat, first guess at the structure, which DFT may not use (3 atoms): 10 s on 4 vCPUs (AMD EPYC).", "Our DFT code, r²SCAN single point, 5 runs (3 atoms): from 4 s (1,089 k-points, spin-polarised, light settings) to 6 s (7×7×7 k-mesh, spin-polarised) on 4 vCPUs, summing to 25 s.", "Our DFT code, r²SCAN single point, 2 runs: 17 s (3 atoms, 3,600 k-points) and 2.4 min (60 atoms, 180 k-points) on 16 vCPUs (AMD EPYC).", "Our DFT code, r²SCAN relaxation, 4 runs (3 atoms): from 6 s (448 k-points, 2 steps) to 14 s (6,800 k-points, 6 steps) on 4 vCPUs, summing to 35 s.", "Our DFT code, r²SCAN relaxation (60 atoms, 80 k-points, 6 steps): 99 s on 16 vCPUs (AMD EPYC).", "Our DFT code, r²SCAN single point with band energies (3 atoms, 1,440 k-points, bands at 414 k-points): 7 s on 4 vCPUs (AMD EPYC).", "The learned potential PET-OMat, relaxations of the shaken end members, with the choice of their supercell (60 atoms): 26 s on 4 vCPUs (AMD EPYC).", "icet and the learned potential PET-OMat, search for a special quasirandom structure, and its relaxation to start DFT from (60 atoms): 1.9 min on 4 vCPUs (AMD EPYC).", "Together these used 86 vCPU-minutes.", "Its runs, timed or not, include those on its pure end members."]}}